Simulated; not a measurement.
{"formula": "Sc2NpPuO8", "space_group": "Cmmm", "property": "relaxed structure and formation energy", "method": {"name": "r²SCAN+U (U = 1 eV on Np and 1 eV on Pu)", "program": "dft", "known_error": "On 18 oxides and halides of Np and Pu in our tests, each left out of the fit of its elements' energies, it missed measured formation enthalpies by 0.04 eV per atom on average, but, partly against estimated enthalpies, it put some halides 0.05 to 0.27 too low."}, "notes": ["A learned potential took the relaxation's first steps, and DFT finished it. No distortion of lower symmetry was looked for, except any that an order of spins or orbitals brings, so the crystal may be unstable against one.", "The values with spin–orbit coupling rest on a further run, with no atom moved and the spins started along c. All the others leave it out.", "The hull is built from a list of measured and predicted phases of these elements, in the same method. Most of those were relaxed by a learned potential and then loosely by DFT, which in a few left the potential's cell as it was.", "The energies of the metals with a U, and of O₂, F₂ and Cl₂, each have a shift that is fitted to measured formation enthalpies.", "The density takes Pu's mass number as 244.", "A label such as O1 counts that element's sites, in the structure's order.", "The formation energy is relative to hcp Sc (ferromagnetic in r²SCAN, unlike the real metal; the moments lower that metal by about 40 meV per Sc atom), Np's fitted energy, Pu's fitted energy and O₂'s fitted energy.", "Our list of phases has no other structure of this formula, so none was compared.", "The moments on neptunium and plutonium are the spins alone, without the orbital moment, which opposes the spin and is usually as large or larger. The real moments on neptunium and plutonium, and their order, may be quite different, or they may vanish.", "Neptunium and plutonium have no stable isotopes, so this crystal is radioactive.", "The formation energy isn't corrected for spin–orbit coupling.", "In our tests on NpO₂ and PuO₂, the gap in r²SCAN+U was 0.9 to 1.4 eV too narrow (against the measured gaps in McCleskey et al., J. Appl. Phys. 113, 013515, 2013).", "With spin–orbit coupling a gap in r²SCAN+U is usually too narrow, so it needn't be nearer the real one than the gap without.", "r²SCAN+U can choose the wrong magnetic order, or give one to a crystal that really has none."], "caution": "Some of these results are doubtful; see the notes after them.", "values": {"formation_energy_eV_per_atom": -3.451, "energy_above_hull_meV_per_atom": 72, "band_gap_eV": 1.41, "gap_is_direct": true, "least_direct_gap_eV": 1.41, "density_g_per_cm3": 7.25, "volume_Å3_per_atom": 13.35, "magnetic_order": "ferromagnetic", "kind_of_order_is_decided_in_this_method": false, "net_moment_μB_per_formula_unit": 5.0, "band_gap_with_spin_orbit_eV": 1.16, "dimensions_of_bonding": 3, "is_polar": false, "nearest_neighbours_Å": {"Np–O": 2.03, "Sc–O": 2.1, "Pu–O": 2.14}, "neighbours": {"Sc": "6 O (4 at 2.10 and 2 at 2.22 Å) [ScO₆ octahedron, angles 74 to 105°]", "Np": "6 O (2 at 2.03 and 4 at 2.09 Å) [NpO₆ octahedron, angles 80 to 100°]", "Pu": "6 O (2 at 2.14 and 4 at 2.26 Å) [PuO₆ octahedron, angles 73 to 107°]", "O1": "1 Np at 2.03 Å and 2 Sc at 2.22 Å", "O2": "2 Sc at 2.10 Å and 1 Pu at 2.14 Å", "O3": "1 Np at 2.09 Å, 1 Sc at 2.10 Å and 1 Pu at 2.26 Å"}, "shortest_distances_of_other_pairs_Å": {"Sc–Sc": 3.34, "Np–Pu": 3.42, "Sc–Pu": 3.79, "Sc–Np": 3.83}, "lowest_mixture_of_other_formulas": [{"formula": "Sc2NpO6", "space_group": "P4_2/mnm", "share_of_atoms": 0.75, "formation_energy_eV_per_atom": -3.494, "structure_is_from": "Alexandria"}, {"formula": "PuO2", "space_group": "Fm-3m", "share_of_atoms": 0.25, "formation_energy_eV_per_atom": -3.613, "structure_is_from": "the Materials Project"}], "energy_above_that_mixture_meV_per_atom": 72}, "structure": {"cell": {"a": 6.814, "b": 6.872, "c": 6.842}, "sites": [["Sc", "4k", 0, 0, 0.2558], ["Np", "2b", 0.5, 0, 0], ["Pu", "2c", 0.5, 0, 0.5], ["O", "4g", 0.2014, 0, 0], ["O", "4h", 0.1856, 0, 0.5], ["O", "8n", 0, 0.3049, 0.2341]], "relaxed_in": "r²SCAN+U (U = 1 eV on Np and 1 eV on Pu)", "before_relaxation": {"source": "a calculated one from the Alexandria database", "space_group": "Cmmm", "cell": {"a": 6.823, "b": 6.934, "c": 6.851}, "sites": [["Sc", "4k", 0, 0, 0.2529], ["Np", "2b", 0.5, 0, 0], ["Pu", "2c", 0.5, 0, 0.5], ["O", "4g", 0.1982, 0, 0], ["O", "4h", 0.1911, 0, 0.5], ["O", "8n", 0, 0.3056, 0.2406]]}}, "notes_on_the_results": {"notes": ["Another state ties with parallel spins, which are shown by convention.", "Through its 6 O, Sc shares edges with 2 Sc, and corners with 4 Np and 4 Pu. Through its 6 O, Np shares edges with 2 Pu, and corners with 8 Sc. Through its 6 O, Pu shares edges with 2 Np, and corners with 8 Sc.", "The magnetic order is undecided, since the lowest states are too close to rank with confidence.", "The gap depends on the order: in r²SCAN+U and on the same k-points, another state, with opposed spins and no net moment, has a gap that is 0.13 eV wider.", "Occupations of the f shells' natural orbitals, out of 1 for each spin, with U = 1 eV on Np and 1 eV on Pu: Np, majority 1.00, 0.40, 0.36, 0.35, 0.14, 0.13 × 2 and minority 0.29, 0.25, 0.21, 0.12, 0.11 × 2, 0.01; Pu, majority 0.99 × 2, 0.98, 0.96, 0.21, 0.17, 0.12 and minority 0.15, 0.12, 0.09, 0.04 × 2, 0.03, 0.01. These 5f orbitals are found without spin–orbit coupling, which would mix them, so the real states are combinations of them.", "The electrons with a U may settle in several states, and this is the lowest that a search found in this cell.", "The band gap is direct, at the zone-boundary point k = (0, 0, 0.5). Both edges of the gap belong to the majority spin. Here k is in the reciprocal axes of the conventional cell."]}, "run_times": {"relaxation_and_ground_state": ["The learned potential PET-OMat, first guess at the structure, which DFT may not use (12 atoms): 11 s on 4 vCPUs (Intel Xeon).", "r²SCAN+U single point, 15 runs (spin-polarised): from 13 s (12 atoms, 72 k-points, light settings) to 51 s (24 atoms, 32 k-points, light settings) on 4 vCPUs, summing to 7.8 min.", "r²SCAN+U single point, 3 runs (spin-polarised): from 28 s (12 atoms, 72 k-points) to 50 s (48 atoms, 16 k-points, light settings) on 16 vCPUs (Intel Xeon), summing to 2.1 min.", "r²SCAN+U search for the lowest filling of the orbitals, 2 runs (12 atoms, 3×3×3 k-mesh, spin-polarised, light settings): 20 to 53 s each on 4 vCPUs (Intel Xeon).", "r²SCAN+U relaxation (12 atoms, 108 k-points, spin-polarised, 8 steps): 80 s on 16 vCPUs (Intel Xeon).", "r²SCAN+U single point with band energies, 2 runs (12 atoms, 256 k-points, spin-polarised): 13 s (bands at 41 k-points) and 42 s (bands at 92 k-points) on 16 vCPUs.", "r²SCAN+U single point with band energies (12 atoms, 32 k-points, bands at 16 k-points, spin-polarised): 32 s on 4 vCPUs (Intel Xeon).", "r²SCAN+U+SOC single point with band energies, 2 runs (12 atoms, 32 k-points): 26 s (bands at 16 k-points) and 5.1 min (with a search for the band edges over many further k-points) on 16 vCPUs.", "Together these used 3.3 vCPU-hours."]}}